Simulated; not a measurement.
{"formula": "C12H8Cl2N2", "space_group": "P2_1/c", "property": "effective masses", "method": {"name": "r²SCAN+rVV10 without spin–orbit coupling or phonons, as the bare bands' conductivity masses, averaged over each edge's carriers at 300 K", "program": "The DFT code and BoltzTraP2 26.3.1"}, "notes": ["A carrier's mass is the harmonic mean over directions.", "The distance to the next band is the least at one k-point, among the states within 0.1 eV of the edge.", "A density-of-states mass gives the effective density of states at 300 K, and can lie under the conductivity mass where a band isn't parabolic.", "Values are capped at 50 mₑ. A heavier mass is only rough, and the interpolation's noise can make it far too light.", "Coordinates of k are in the reciprocal axes of the conventional cell.", "The remaining notes are on the crystal's structure and ground state.", "In a crystal of molecules, the gap in r²SCAN+rVV10 was typically 35 to 45% narrower than by G₀W₀ in our tests."], "caution": "Some of these results are doubtful; see the notes after them.", "values": {"electron_mass_mₑ": 6.2, "electron_masses_by_direction_mₑ": {"along b": 3.5, "at 8° from a": 5.5, "at 8° from the normal to the ab plane": "over 50"}, "electron_density_of_states_mass_mₑ": 9.2, "effective_density_of_conduction_states_at_300_K_per_cm3": 7e+20, "conduction_bottom_at": "zone-boundary point k = (0.5, 0.5, 0)", "distance_to_the_next_conduction_band_eV": 0.0, "hole_mass_mₑ": "over 50", "hole_masses_by_direction_mₑ": {"along c": 45, "along b": "over 50", "normal to the bc plane": "over 50"}, "hole_density_of_states_mass_mₑ": 26, "effective_density_of_valence_states_at_300_K_per_cm3": 3.2e+21, "valence_top_at": "zone-boundary point k = (0.5, 0, 0)", "distance_to_the_next_valence_band_eV": 0.0}, "structure": {"cell": {"a": 9.725, "b": 4.637, "c": 11.246, "beta": 90.89}, "sites": [["C", "4e", 0.114, 0.1435, 0.3604], ["C", "4e", 0.1287, 0.2368, 0.4785], ["C", "4e", 0.2024, 0.5623, 0.8161], ["C", "4e", 0.2324, 0.1184, 0.5508], ["C", "4e", 0.3066, 0.6725, 0.8893], ["C", "4e", 0.3222, 0.5858, 0.0068], ["H", "4e", 0.0338, 0.2331, 0.3037], ["H", "4e", 0.1917, 0.6346, 0.7247], ["H", "4e", 0.2426, 0.19, 0.6422], ["H", "4e", 0.4034, 0.6757, 0.0623], ["N", "4e", 0.0458, 0.0546, 0.0332], ["Cl", "4e", 0.419, 0.5758, 0.3312]], "relaxed_in": "r²SCAN+rVV10", "starting_structure": "a measured one from the Crystallography Open Database"}, "ground_state": {"method": "r²SCAN+rVV10", "program": "dft", "energy_above_hull_meV_per_atom": 385, "magnetic_order": "none"}, "notes_on_the_results": {"notes": ["Electrons, whose edge lies at the zone-boundary point k = (0.5, 0.5, 0): 3.55 mₑ along b, 5.47 at 8° from a and 55 at 8° from the normal to the ab plane, with a harmonic mean of 6.21. Their density-of-states mass, with all bands and valleys, is 9.19 mₑ. Two bands meet at the edge, to within 5 meV.", "Holes, whose edge lies at the zone-boundary point k = (0.5, 0, 0): 44.8 mₑ along c, 130 along b and 480 normal to the bc plane, with a harmonic mean of 93. Their density-of-states mass, with all bands and valleys, is 25.6 mₑ. At the edge's own wavevector, the next band lies 0.05 eV lower. Among the states within 0.1 eV of the edge, that vertical distance falls to zero.", "HSE06 puts the conduction bottom near k = (0.48, 0.46, 0.06), so the electrons' masses may differ from these.", "HSE06 puts the valence top near k = (0.48, 0.46, 0.06), so the holes' masses may differ from these."], "on_the_method": {"known_error": "We have no test on crystals of molecules or on bands as narrow as its electrons' and holes', whose masses depend strongly on the functional, and whose real carriers often hop as small polarons."}}, "run_times": {"this_property": ["r²SCAN+rVV10 single point with band energies, 6 runs (48 atoms, 20 k-points): from 6 s (bands at 2 k-points) to 42 s (bands at 320 k-points) on 16 vCPUs (Intel Xeon), summing to 2.7 min.", "BoltzTraP2, band interpolation and Boltzmann transport (48 atoms, 6 bands, 435 irreducible k-points): 3 s on 4 vCPUs (AMD EPYC).", "Together these used 44 vCPU-minutes."]}}